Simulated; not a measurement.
{"formula": "Ca5(PO4)3Br", "space_group": "P6_3/m", "property": "spin–orbit splittings at the band edges", "method": {"name": "r²SCAN with spin–orbit coupling", "program": "dft", "known_error": "In our tests on 11 semiconductors with no atom heavier than tellurium, r²SCAN's split-off energies were typically 5% under the measured ones (in Carrier and Wei, arXiv:cond-mat/0403409), while its gaps are usually too narrow, and its spin splittings have had only one test against measurement (Sakano et al., arXiv:1205.3005)."}, "notes": ["The bands, and so the gap, were made self-consistent with spin–orbit coupling, with no atom moved.", "The crystal has an inversion, which with time reversal keeps every level twofold, so no band's spins are split.", "The remaining notes are on the crystal's structure and ground state.", "The gap in r²SCAN is typically 20 to 30% too narrow, by our tests."], "structure": {"cell": {"a": 9.811, "c": 6.688}, "sites": [["Ca", "4f", "1/3", "2/3", 0.0055], ["Ca", "6h", 0.2706, 0.0207, 0.25], ["P", "6h", 0.4147, 0.3806, 0.25], ["O", "6h", 0.1422, 0.6404, 0.25], ["O", "6h", 0.5368, 0.1343, 0.25], ["O", "12i", 0.0852, 0.3583, 0.5642], ["Br", "2b", 0, 0, 0]], "relaxed_in": "r²SCAN", "starting_structure": "a calculated one from the Materials Cloud three-dimensional crystals database, as copied in the data set Massive Atomic Diversity"}, "values": {"r²SCAN_gap_without_the_coupling_eV": 5.57, "r²SCAN_gap_with_the_coupling_eV": 5.56, "valence_top_at": "M", "conduction_bottom_at": "Γ", "valence_spin_splitting_meV": 0, "valence_spin_splitting_coefficient_α_eV_Å": 0, "conduction_spin_splitting_meV": 0, "conduction_spin_splitting_coefficient_α_eV_Å": 0}, "ground_state": {"method": "r²SCAN", "program": "dft", "energy_above_hull_meV_per_atom": 0, "magnetic_order": "none"}, "notes_on_the_results": {"notes": ["Without the coupling, the conduction edge at Γ has three levels within 261 meV. With it, the second pair of levels there lies 259 meV higher than the first, and the third 263 meV higher. The closest fit to one threefold level has a split-off energy of 7.0 meV. That doesn't count as a value, since unrelated levels can fit so small an energy by chance.", "Without the coupling, the valence edge isn't a threefold level that lies clear of the other bands, so it gets no split-off energy."]}, "run_times": {"this_property": ["r²SCAN+SOC single point with band energies (42 atoms, 36 k-points, with a search for the band edges over many further k-points): 32 s on 16 vCPUs (AMD EPYC)."]}}